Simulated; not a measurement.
{"formula": "RbSb2", "space_group": "C2/m", "property": "point defect", "of": {"defect": "O on Sb's site", "site": ["Sb", "4i", 0.4331, 0, 0.1847]}, "method": {"name": "HSE06 supercell at one k-point, with the atoms held where r²SCAN+rVV10 left them after a search in PBEsol, and corrected for its size", "program": "VASP 6.6.1, with our DFT code for the band gap and the permittivities, and pydefect 0.10.1 for the correction"}, "notes": ["Charges from +1 to −1 were calculated, in a supercell of 48 atoms whose images lie 12.0 Å apart. There, at one mean-value k-point, away from Γ, VASP relaxed eleven defect structures with PBEsol, and then, with r²SCAN+rVV10, the best at each charge that the defect held. A relaxation stops, often at its first step in the second functional, once it is predicted to gain under 4 meV more in the first or 8 meV in the second, and that gain is counted. One that runs out of steps may have up to 50 meV left. The size correction (after Kumagai and Oba) uses a static permittivity of 7.3 to 12.7 by axis. Of two sites it is on the one that is lowest at a charge of +1, by 0.58 eV in PBEsol. Its other charges were started only there, and on another site its levels may differ.", "Only the nearest neighbours are listed, so longer bonds may be left out.", "The remaining notes are on the crystal's structure and ground state.", "Without spin–orbit coupling, a narrow gap in r²SCAN+rVV10 of a compound of Sb, Te, Hg or Tl can be too wide as well as too narrow."], "caution": "Some of these results are doubtful; see the notes after them.", "structure": {"cell": {"a": 13.911, "b": 4.166, "c": 8.592, "beta": 105.25}, "sites": [["Rb", "4i", 0.1637, 0, 0.1993], ["Sb", "4i", 0.0968, 0, 0.6093], ["Sb", "4i", 0.4331, 0, 0.1847]], "relaxed_in": "r²SCAN+rVV10", "starting_structure": "a calculated one from the Materials Project"}, "values": {"host_band_gap_eV": 0.88, "stable_charges": [1, -1], "further_charges_may_be_stable": true, "transition_levels": [{"charges": "+1/-1", "above_valence_band_eV": 0.1, "below_conduction_band_eV": 0.79}]}, "ground_state": {"method": "r²SCAN+rVV10", "program": "our DFT code", "energy_above_hull_meV_per_atom": 0, "magnetic_order": "none"}, "notes_on_the_results": {"notes": ["VASP then ran HSE06 on four of the defect's structures and on the perfect cell, with the atoms held. Those are the states that were stable in r²SCAN or might become so, and the hybrid hasn't tested any other charge. The valence-band top is the perfect cell's highest level, moved by r²SCAN's step from its k-point to the true top, and the gap of 0.9 eV is HSE06's by our DFT code. These values leave out spin–orbit coupling, which narrows the ground state's gap by 0.05 eV.", "As the Fermi level rises through the gap, the defect's charge goes from +1 to −1. (+1/−1) lies 0.10 eV above the valence-band top and 0.79 eV below the conduction-band bottom. It takes more than one electron at once, but there the charge 0 lies 0.01 eV higher by a hydrogen-like estimate, so near that a negative U isn't shown.", "Counting from the valence-band top, the study from r²SCAN+rVV10's energies, in the same gap, has (0/−1) shallow, about 0.082 eV from the valence-band top by a hydrogen-like model.", "At a charge of +1, it has 2 Sb at 2.09 Å, where Sb had 2 Sb at 2.83 Å, and lies 1.1 Å off the site. At a charge of −1, it has 1 Sb at 1.94 Å, where Sb had 2 Sb at 2.83 Å (of which 1 Sb is now 3.91 Å away), and lies 1.3 Å off the site, and one Sb atom has moved 1.0 Å towards the defect's site.", "A charge of 0 came out stable in r²SCAN, and here its energy is only an estimate, so the level that skips it may be false.", "The level (+1/−1) lies so near the valence-band top that the charge +1 may not be stable."], "on_the_method": {"known_error": "Twenty donors' levels were 0.13 eV from measured ones on average, but the eight deeper than 0.1 eV were 0.3 off and the worst 1.2."}}, "run_times": {"this_property": ["Our DFT code, r²SCAN single point, 2 runs (6 atoms): 6 s (36 k-points) and 29 s (200 k-points) on 4 vCPUs.", "Our DFT code, r²SCAN single point with band energies (6 atoms, 120 k-points, bands at 168 k-points): 10 s on 16 vCPUs (AMD EPYC).", "Our DFT code, r²SCAN single point with band energies (6 atoms, 120 k-points, bands at 35 k-points): 13 s on 4 vCPUs (AMD EPYC).", "Our DFT code, HSE06 single point with band energies (6 atoms, 80 k-points, bands at 4 k-points): 2.6 min on 16 vCPUs (AMD EPYC).", "Our DFT code, r²SCAN single point with band energies (6 atoms, 96 k-points, bands at 4 k-points): 10 s on 4 vCPUs (AMD EPYC).", "Our DFT code, r²SCAN DFPT Γ-point phonons, permittivity and Born charges with their ground state (6 atoms, 120 k-points, 605-point k-mesh for the density and further k-points of its own for the field's response): 52 s on 16 vCPUs (AMD EPYC).", "pydefect, finite-size charge corrections, 12 runs: 2 s each on 4 vCPUs (AMD EPYC), summing to 24 s.", "Its runs, timed or not, include those on the perfect crystal, and the semilocal search for the defect's structures."]}}